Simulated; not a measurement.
{"formula": "Y2Au7Al12", "space_group": "P-3", "property": "relaxed structure and formation energy", "method": {"name": "r²SCAN", "program": "our DFT code", "known_error": "On alloys and other crystals with few anions or none in our tests, it missed measured formation enthalpies by 0.05 eV per atom and volumes by 1.5% on average. Its competing phases and elements may have used any of our builds. Put on one zero, their energies agreed within 0.13 meV per atom in nine of ten, but about one magnetic run in fifty ended in another state."}, "notes": ["A learned potential took the relaxation's first steps, and DFT finished it. No distortion of lower symmetry was looked for, except any that an order of spins or orbitals brings, so the crystal may be unstable against one.", "The values with spin–orbit coupling rest on a further run, with no atom moved. All the others leave it out. In our tests on six compounds, our DFT code and VASP differed by 0.01 eV per atom on average in the coupling's effect on the formation energy.", "The hull is built from a list of measured and predicted phases of these elements, in the same method. Most of those were relaxed by a learned potential and then loosely by DFT, which in a few left the potential's cell as it was.", "In our tests the cohesive energies of 22 transition metals missed by 0.4 eV per atom on average, and a compound carries its elements' errors in proportion.", "The states at the Fermi level are averaged over about 0.1 eV.", "A label such as Au1 counts that element's sites, in the structure's order.", "The formation energy is relative to hcp Y (ferromagnetic in r²SCAN, unlike the real metal; the moments lower that metal by about 40 meV per Y atom), fcc Au and fcc Al.", "Our list of phases has no other structure of this formula, so none was compared."], "structure": {"cell": {"a": 10.461, "c": 4.023}, "sites": [["Y", "2d", "1/3", "2/3", 0.2345], ["Au", "1a", 0, 0, 0], ["Au", "6g", 0.1255, 0.4152, 0.7356], ["Al", "6g", 0.0507, 0.6161, 0.751], ["Al", "6g", 0.1117, 0.8448, 0.2354]], "relaxed_in": "r²SCAN", "before_relaxation": {"source": "a calculated one from the Alexandria database", "space_group": "P-3", "cell": {"a": 10.525, "c": 4.059}, "sites": [["Y", "2d", "1/3", "2/3", 0.2347], ["Au", "1a", 0, 0, 0], ["Au", "6g", 0.127, 0.4155, 0.7374], ["Al", "6g", 0.0499, 0.6149, 0.7515], ["Al", "6g", 0.1115, 0.8452, 0.2404]]}}, "values": {"formation_energy_eV_per_atom": -0.554, "energy_above_hull_meV_per_atom": 62, "cohesive_energy_eV_per_atom": 4.14, "band_gap_eV": 0.0, "states_at_fermi_level_per_eV_per_atom": 0.3, "unenhanced_sommerfeld_coefficient_mJ_per_K2_per_mol_of_atoms": 0.7, "density_g_per_cm3": 8.19, "volume_Å3_per_atom": 18.16, "magnetic_order": "none", "formation_energy_with_spin_orbit_eV_per_atom": -0.594, "band_gap_with_spin_orbit_eV": 0.0, "states_at_fermi_level_with_spin_orbit_per_eV_per_atom": 0.3, "dimensions_of_bonding": 3, "is_polar": false, "nearest_neighbours_Å": {"Au–Al": 2.58, "Y–Au": 3.16}, "neighbours": {"Y": "6 Au at 3.16 Å and 12 Al at 3.35 to 3.63 Å", "Au1": "6 Al at 2.61 Å", "Au2": "7 Al at 2.58 to 2.68 Å and 2 Y at 3.16 Å", "Al1": "4 Au at 2.58 to 2.68 Å, 5 Al at 2.90 to 2.98 Å and 3 Y (1 at 3.35, 1 at 3.43 and 1 at 3.61 Å)", "Al2": "4 Au (2 at 2.61 and 2 at 2.65 Å), 7 Al at 2.90 to 3.23 Å and 1 Y at 3.63 Å"}, "lowest_mixture_of_other_formulas": [{"formula": "Y4Au9Al13", "space_group": "P-6m2", "share_of_atoms": 0.45, "formation_energy_eV_per_atom": -0.708, "structure_is_by_analogy": true}, {"formula": "AuAl2", "space_group": "Fm-3m", "share_of_atoms": 0.429, "formation_energy_eV_per_atom": -0.483, "structure_is_from": "the Materials Project"}, {"formula": "Y3Au4Al7", "space_group": "C2/m", "share_of_atoms": 0.121, "formation_energy_eV_per_atom": -0.75, "structure_is_from": "Alexandria"}], "energy_above_that_mixture_meV_per_atom": 62}, "notes_on_the_results": {"notes": ["No lower state came from starting with parallel spins."]}, "run_times": {"relaxation_and_ground_state": ["The learned potential PET-MAD, first guess at the structure, which DFT may not use (21 atoms): 14 s on 4 vCPUs (AMD EPYC).", "Our DFT code, r²SCAN single point, 2 runs (21 atoms): 25 s (84 k-points, light settings) and 49 s (24 k-points, spin-polarised) on 4 vCPUs (Intel Xeon).", "Our DFT code, r²SCAN single point, 3 runs (21 atoms): from 9 s to 19 s (both of those: 84 k-points, spin-polarised, light settings) on 16 vCPUs, summing to 39 s.", "Our DFT code, r²SCAN relaxation (21 atoms, 96 k-points, 5 steps): 11 s on 16 vCPUs (AMD EPYC).", "Our DFT code, r²SCAN single point with band energies (21 atoms, 144 k-points, bands at 116 k-points): 15 s on 16 vCPUs (AMD EPYC).", "Our DFT code, r²SCAN single point with density of states (21 atoms, 81 k-points, 648-point k-mesh for the density of states): 11 s on 16 vCPUs (AMD EPYC).", "Our DFT code, r²SCAN+SOC single point with density of states (21 atoms, 81 k-points, 648-point k-mesh for the density of states): 2.3 min on 16 vCPUs (Intel Xeon).", "Together these used 62 vCPU-minutes."]}}